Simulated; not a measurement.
{"formula": "MgNb2O6", "space_group": "Pbcn", "property": "a calculation that gave no result", "of": {"calculation": "a search for hops in a learned potential", "settings": {"ion": "Mg", "by": "interstitial"}}, "method": {"name": "a search for hops in a learned potential, for the crystal as relaxed in r²SCAN", "program": "UPET 0.3.1, and the DFT code"}, "notes": ["The remaining notes are on the crystal's structure and ground state.", "In a wide-gap oxide of Ti, V, Nb, Ta, Mo or W, the gap in r²SCAN is typically 0 to 15% below the measured edge of absorption, by our tests."], "structure": {"cell": {"a": 14.218, "b": 5.716, "c": 5.028}, "sites": [["Mg", "4c", 0, 0.1655, 0.25], ["Nb", "8d", 0.1597, 0.3161, 0.748], ["O", "8d", 0.0793, 0.1154, 0.5904], ["O", "8d", 0.0958, 0.3948, 0.0714], ["O", "8d", 0.2444, 0.375, 0.4202]], "relaxed_in": "r²SCAN", "starting_structure": "a measured one from the Crystallography Open Database"}, "ground_state": {"method": "r²SCAN", "program": "dft", "energy_above_hull_meV_per_atom": 0, "magnetic_order": "none"}, "notes_on_the_results": {"notes": ["No barrier is given for interstitial Mg, since the search in the learned potential failed to reach the saddle of a hop that may decide the barrier, and a second search, in PET-OMat, gave no sound path either. So DFT had no sound path to calculate. The search ran in the learned potential PET-MAD, in a supercell of 72 atoms that repeats every 7.6 Å, with the crystal's lattice held. The interstitial and its saddles were then relaxed again in a cell of 288 atoms (15.2 Å), whose energies are given. The potential has no notion of charge. The interstitial can rest in several forms. Form A is at (0.00, 0.59, 0.25), with 6 O at 1.98 to 2.03 Å and 2 Nb at 2.66 Å. Form B, which is 0.04 eV higher, is at (0.16, 0.12, 0.25), with 6 O at 1.96 to 2.03 Å and 4 Nb at 2.71 to 2.84 Å. Energies are counted from the interstitial's lowest form. The interstitial's lowest hops are one from form B to form B, in which 2 atoms move, but not in step, by 2.36 and 2.36 Å, with its saddle at 1.05 eV (1.47 in the smaller cell); one from form A to form A, of 2.69 Å in the bc plane, at 1.48 eV; one from form A to form B, in which 2 atoms move, but not in step, by 2.40 and 2.36 Å, at 1.72 eV; one from form A to form B, in which 2 atoms move, but not in step, by 2.89 and 2.36 Å, at 2.07 eV; one from form B to form B, of 2.86 Å along ⟨012⟩, at 2.10 eV (2.56 in the smaller cell). Of 25 candidate hops, 16 were followed to a saddle, and 7 of those proved to be several hops in a row. As the potential relaxes them, without DFT, the hops that it followed to a saddle cross the crystal along c at 1.48 eV, which is at best an upper limit. That figure doesn't count as a value. Halfway along, and roughly relaxed by the potential in the smaller cell, 2 hops whose saddles weren't reached lie at 0.20 eV (though its saddle is probably over 0.35) and 0.48 eV (though its saddle is probably over 1.38). The search broke down there, so that is no result. Their bands had their highest images at 18.91 eV and 1.38 eV when given up, which is no result either. The search was then repeated with PET-OMat as the potential. As the potential relaxes them, without DFT, the hops that it followed to a saddle cross the crystal along c at 1.47 eV, which is at best an upper limit. That figure doesn't count as a value. Halfway along, and roughly relaxed by the potential in the smaller cell, 2 hops whose saddles weren't reached lie at 0.29 eV (though its saddle is probably over 0.43) and 0.34 eV (though its saddle is probably over 0.43). The search broke down there, so that is no result. Their bands had their highest images at 3.21 eV and 19.39 eV when given up, which is no result either. Every barrier, place, length and energy here, but the perfect crystal's, comes from structures that the learned potential relaxed and DFT didn't. Fixed settings of the search for hops, unless a run says otherwise: BFGS relaxes the defect's forms to 0.015 eV/Å or for 150 steps, whichever comes first. Each hop is first relaxed halfway along, in up to 5 of the roomiest ways past the atoms in between. Only hops that may bear on a barrier, and a few more, get a band, by one of those ways. Another way gets one only if its middle lies below that band's top, so a lower way can be missed. A band starts with 5 to 9 images between its ends, and has springs of 1 eV/Å² and the improved tangent. FIRE moves it to 0.3 eV/Å or for 25 steps, and then, with its top image climbing and looser limits for the others, to 0.04 eV/Å or for 80 steps. A band that passes a resting place is split there. A top image that hasn't settled is then moved on its own, by BFGS. A hop is given up if its ends relax to other places, if over 0.12 eV/Å is left on its top image, or if an atom jumps over 2.2 Å between images. In a larger cell BFGS relaxes each form and saddle to 0.01 eV/Å or for 110 steps, with a saddle kept from moving along its band. Any band still running 120 minutes into the search is stopped, and so is any relaxation at 180 minutes. Within one search, any second potential only recalculates the energies, with no atom moved, and its figures aren't given here."]}, "run_times": {"this_calculation": ["The learned potential PET-MAD, relaxations and nudged elastic bands for an interstitial's hops, then single points of the smaller cell in PET-OMat (73 atoms, at least 16 paths, minima and saddles relaxed again with 289 atoms): 2.1 h on 16 vCPUs (AMD EPYC).", "The learned potential PET-OMat, relaxations and nudged elastic bands for an interstitial's hops, then single points of the smaller cell in PET-MAD (73 atoms, at least 19 paths, minima and saddles relaxed again with 289 atoms): 70 min on 16 vCPUs (AMD EPYC).", "Together these used 52 vCPU-hours."]}}